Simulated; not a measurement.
{"formula": "YSc3Zn2", "space_group": "Pmc2_1", "property": "magnetic ground state among collinear orders", "method": {"name": "r²SCAN", "program": "dft", "known_error": "On metals with no moment on V to Ni or in an f shell in our tests, it told rightly whether a magnet has a net moment or is an antiferromagnet in 4 of 7, gave moments to 7 of 18 that have no magnetic order, and made weak magnets' moments several times too large. Its competing phases and elements may have used any of our builds. Put on one zero, their energies agreed within 0.13 meV per atom in nine of ten, but about one magnetic run in fifty ended in another state."}, "values": {"magnetic_order": "none", "kind_of_order_is_decided_in_this_method": true, "net_moment_μB_per_formula_unit": 0.0}, "structure": {"cell": {"a": 4.709, "b": 8.519, "c": 6.562}, "sites": [["Y", "2a", 0, 0.0556, 0], ["Sc", "2a", 0, 0.3342, 0.3471], ["Sc", "2b", 0.5, 0.1887, 0.6814], ["Sc", "2b", 0.5, 0.4434, 0.0358], ["Zn", "2a", 0, 0.3538, 0.7726], ["Zn", "2b", 0.5, 0.1511, 0.2589]], "relaxed_in": "r²SCAN", "starting_structure": "a calculated one from the Alexandria database"}, "ground_state": {"method": "r²SCAN", "program": "dft", "energy_above_hull_meV_per_atom": 24}, "notes_on_the_results": {"notes": ["No lower state came from starting with parallel or opposed spins."]}}